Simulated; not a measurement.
{"property": "how strain changes a hop's barrier", "host": "zinc-blende BN", "formula": "BN", "defect": "an interstitial vanadium", "symbol": "V_i", "method": "Plane-wave PAW DFT, in a supercell of 256 sites with one k-point away from Γ, Gaussian smearing of 0.01 eV and no symmetry, at 0 K and without vibrations, dispersion or spin–orbit coupling. The starts are the lowest form and the highest saddle of the lowest path for long-range travel that a search with elastic bands had found in r²SCAN, without strain and with an older build. r²SCAN relaxed the atoms to 0.005 eV/Å without strain, and to 0.01 at each strain of the series. The saddle, to twice those forces, came from a minimum-mode search that tested its curvature and order once but not its ends, and was mostly followed by relaxations across that mode and our own Newton steps along it. HSE06 and PBEsol each moved the atoms again, without strain. Each method has its own lattice and elastic constants, and its cutoff's middle is 570 eV in r²SCAN, 510 eV in HSE06 and 510 eV in PBEsol. Each relaxed cell was searched for lower electronic states, with an open shell's net spin held. A strained one starts from the unstrained structure and magnetic order, so another form may come lower under strain. Dipoles come from the stress less the perfect supercell's, averaged over the defect's own symmetry. Charged formation energies have Kumagai and Oba's correction, with r²SCAN's static permittivity and its slope in the strain. Their dipoles take the band edge's own slope, in place of the program's estimated offset. A barrier is a plain difference of energies.", "known_error": "This kind missed its check against measurements. The main methods missed five measured migration volumes, all small, by 93% of their mean size on average. Only one was in a host with a gap, germanium, where r²SCAN has the right sign but over twice the size. No saddle's anisotropy was checked. A migration volume can depend on the supercell's size, mostly in oxides and Ge. In r²SCAN a larger supercell changed 13 of 77 migration volumes by over 10% and 0.5 Å³, with a median of 19% among those. Ten of them were among the 32 in oxides, and two among the five in Ge.", "definitions": "Strain and stress are positive in tension. The conventional cell's a lies along x and its b in the plane of x and y, and tensors are listed as xx, yy, zz, yz, xz and xy. The elastic dipole is minus the formation energy's slope in the strain, with the atoms' chemical potentials fixed. The relaxation volume is that energy's slope in the pressure, where 1 Å³ is 6.24 meV/GPa. It's the crystal's change of volume at a fixed number of sites. An atom's listed neighbours are only its nearest, and may leave out bonds that are over about a tenth longer. A charged defect's values depend on where its electrons go, and have the Fermi level tied to the valence band's top unless they name the conduction band. Where a strain splits either edge, dipoles and slopes take its mean. The barrier is the saddle's energy over the lowest form's, which needn't lie beside it, and leaves out the defect's formation. The migration dipole is the saddle's less the mean over the lowest form's orientations, and a positive migration volume means that pressure raises the barrier. Under biaxial strain the crystal is a film on the named plane with a free face, and under uniaxial stress a bar along the named direction with free sides, both by linear elasticity. Planes or directions that are alike in r²SCAN are listed apart where another method tells them apart. They may be alike only by chance. Otherwise that method's state has less symmetry, or a slight distortion was averaged away in r²SCAN, and then which of them is singled out is arbitrary. Slopes are for the printed orientation under each equivalent plane or direction. The series takes at each sign the one that lowers the energy most, as if the defect could turn, and does so for the form and the saddle separately, so it gives the easiest copy of this hop, which needn't be enough for long-range travel. The barrier's slopes hold only while a strain splits the lowest form's orientations by less than kT.", "notes": ["By the search, a change of spin on the way could lower the barrier.", "Another form lay within 0.15 eV of the lowest, and could fall below it under strain.", "This charge needn't be the stable one at a given Fermi level.", "At a uniaxial strain of +1% in r²SCAN, the lowest form may have changed its form, as an atom moved 0.32 Å.", "At a biaxial strain of -2% in r²SCAN, the saddle may have changed its form, as an atom moved 0.34 Å.", "At some strains the program doubted the state or energy of the saddle (changed_orbitals)."], "host_crystal": {"space_group": "F-43m", "a_b_c_Å": {"r²SCAN": [3.61, 3.61, 3.61], "HSE06": [3.596, 3.596, 3.596], "PBEsol": [3.606, 3.606, 3.606]}, "volume_per_atom_Å3": {"r²SCAN": 5.88, "HSE06": 5.81, "PBEsol": 5.86}, "bulk_modulus_GPa": {"r²SCAN": 390, "HSE06": 404, "PBEsol": 386}, "elastic_constants_in_r²SCAN_GPa": {"C11": 823, "C12": 174, "C44": 467}, "band_gap_eV": {"r²SCAN": 5.0, "HSE06": 5.8, "PBEsol": 4.29}, "gap_under_pressure_meV_per_GPa": {"r²SCAN": 3.3, "HSE06": 3.3, "PBEsol": 2.7}}, "lowest_form": {"charge": 2, "net_spin_μB": 3, "structure_in_r²SCAN": {"point_group_within_0.04_Å": "3", "in_words": "One V lies between the sites, with 4 B at 1.89 to 1.90 Å and 6 N at 1.91 to 1.99 Å. One B has 3 N at 1.39 to 1.62 Å and 1 V at 1.89 Å, and lies 0.46 Å from a site of B, which in the perfect crystal has 4 neighbours at a mean 1.56 Å. The host's other largest moves are B by 0.46 Å and B by 0.46 Å. The largest moments, in μB, are 1.76 on V, 0.11 on N, 0.11 on N and 0.11 on N.", "nearest_atoms_Å": ["B -0.65 0.38 0.57", "V 0.65 -0.38 -0.57", "N -1.33 1.41 1.21", "N 0.42 -0.39 1.32", "N -1.34 -0.47 -0.62", "B 1.40 0.77 -1.88", "B 1.80 -1.68 0.18", "B -0.45 -1.48 -1.67", "N 2.54 -0.61 -0.58", "N 0.64 1.52 -0.81", "N 0.56 -0.42 -2.57", "N 0.61 -2.37 -0.67"]}, "Bader_charges_and_volumes_in_r²SCAN": "V +1.31 e and 6.4 Å³; B +2.10 e and 1.8 Å³; the perfect host's B +2.26 e and 1.5 Å³; the perfect host's N -2.26 e and 10.3 Å³", "elastic_dipole_eV": {"r²SCAN": [46.8, 46.8, 46.8, -7.5, -7.5, -7.5], "HSE06": [47.1, 47.1, 47.1, -7.4, -7.4, -7.4], "PBEsol": [45.0, 45.0, 45.0, -7.1, -7.1, -7.1]}, "relaxation_volume_Å3": {"r²SCAN": 19.2, "HSE06": 18.7, "PBEsol": 18.7}, "relaxation_volume_with_the_Fermi_level_at_the_conduction_band_Å3": {"r²SCAN": 20.3, "HSE06": 19.7, "PBEsol": 19.5}}, "saddle": {"charge": 2, "net_spin_μB": 3, "structure_in_r²SCAN": {"point_group_within_0.04_Å": "m", "in_words": "One V has 3 N at 1.78 to 1.86 Å, 4 B at 2.06 to 2.22 Å and 2 N at 2.34 to 2.43 Å, and lies 0.61 Å from a site of B, which in the perfect crystal has 4 neighbours at a mean 1.56 Å. One B lies between the sites, with 4 N at 1.47 to 1.65 Å and 1 V at 2.06 Å. The host's other largest moves are N by 0.34 Å, N by 0.34 Å and N by 0.33 Å. The largest moments, in μB, are 2.02 on V, 0.12 on B and 0.12 on N.", "nearest_atoms_Å": ["B -1.00 -0.18 -0.18", "V 1.00 0.18 0.18", "N -0.43 -1.14 -1.14", "N -0.58 0.87 0.87", "N -2.09 0.72 -1.02", "N -2.09 -1.02 0.72", "N 1.67 0.93 -1.29", "N 1.67 -1.29 0.93", "B 2.48 1.74 -0.23", "B 2.48 -0.23 1.74", "B 0.63 1.73 1.73", "N 3.30 0.73 0.73"]}, "Bader_charges_and_volumes_in_r²SCAN": "V +1.36 e and 7.5 Å³; B +2.14 e and 1.7 Å³", "elastic_dipole_eV": {"r²SCAN": [42.5, 43.3, 43.3, -6.6, -2.7, -2.7], "HSE06": [43.3, 43.9, 43.9, -8.4, -3.6, -3.6], "PBEsol": [40.7, 41.8, 41.2, -6.1, -1.8, -3.2]}, "relaxation_volume_Å3": {"r²SCAN": 17.7, "HSE06": 17.3, "PBEsol": 17.1}, "relaxation_volume_with_the_Fermi_level_at_the_conduction_band_Å3": {"r²SCAN": 18.7, "HSE06": 18.4, "PBEsol": 18.0}}, "hop": {"largest_moves_between_its_ends": "B by (-1.3, 0.3, -0.1) Å and V by (-0.5, -1.0, -0.8) Å", "barrier_eV": {"r²SCAN": 2.17, "HSE06": 1.96, "PBEsol": 1.96}, "migration_dipole_eV": {"r²SCAN": [-4.3, -3.6, -3.6, -6.6, -2.7, -2.7], "HSE06": [-3.9, -3.2, -3.2, -8.4, -3.6, -3.6], "PBEsol": [-4.3, -3.2, -3.7, -6.1, -1.8, -3.2]}, "migration_volume_Å3": {"r²SCAN": -1.6, "HSE06": -1.3, "PBEsol": -1.5}, "slopes_of_the_barrier": {"meV_per_%_of_biaxial_strain": {"(0 0 1)": {"r²SCAN": 64, "HSE06": 56, "PBEsol": 57}, "(0 1 0)": {"r²SCAN": 64, "HSE06": 56, "PBEsol": 65}, "(1 0 0)": {"r²SCAN": 53, "HSE06": 47, "PBEsol": 50}}, "meV_per_%_of_strain_under_uniaxial_stress": {"[1 1 0]": {"r²SCAN": 59, "HSE06": 64, "PBEsol": 60}, "[1 -1 0]": {"r²SCAN": 5, "HSE06": -7, "PBEsol": -3}, "[1 0 -1]": {"r²SCAN": 5, "HSE06": -7, "PBEsol": 15}, "[0 1 1]": {"r²SCAN": 92, "HSE06": 106, "PBEsol": 85}, "[0 1 -1]": {"r²SCAN": -39, "HSE06": -59, "PBEsol": -35}, "[1 0 1]": {"r²SCAN": 59, "HSE06": 64, "PBEsol": 51}}}, "classical_rates_with_an_assumed_prefactor_of_1e13_per_s": {"at_400_°C": {"log10_of_hops_per_s": {"r²SCAN": -3.2, "HSE06": -1.7, "PBEsol": -1.7}, "factor_at_1_GPa_of_pressure": {"r²SCAN": 1.2, "HSE06": 1.2, "PBEsol": 1.2}, "range_of_the_methods_in_decades": 1.6}}}, "agreement_of_the_methods": "Each of the defect's volumes and slopes has 3 methods. Of the 13 that aren't close to zero, they differ on the sign of 1 (the uniaxial slope for the barrier on [1 0 -1]), and their range is a median 12% of the largest size.", "series_in_r²SCAN": {"hydrostatic_pressure": {"volume_change_%": [-1.5, 0.0, 1.5], "pressure_GPa": [6.04, 0.0, -5.69], "lowest_form": {"mean_distance_from_V_to_its_4_nearest_B_Å": [1.883, 1.895, 1.907]}, "saddle": {"mean_distance_from_V_to_its_3_nearest_N_Å": [1.804, 1.81, 1.817]}, "barrier_eV": [2.111, 2.169, 2.225]}, "biaxial_strain_on_(0 0 1)_unless_another_is_named": {"strain_%": [-2.0, -1.0, 0.0, 1.0, 2.0], "stress_GPa": [-19.91, -9.59, 0.0, 8.9, 17.17], "volume_change_per_unit_strain": 1.58, "lowest_form": {"mean_distance_from_V_to_its_4_nearest_B_Å": [1.87, 1.882, 1.895, 1.908, 1.921]}, "saddle": {"plane": ["(0 0 1)", "(0 0 1)", null, "(1 0 0)", "(1 0 0)"], "mean_distance_from_V_to_its_3_nearest_N_Å": [1.807, 1.804, 1.81, 1.817, 1.825]}, "barrier_eV": [1.974, 2.092, 2.169, 2.212, 2.237]}, "uniaxial_stress_along_[1 1 0]_unless_another_is_named": {"strain_%": [-1.0, 0.0, 1.0], "stress_GPa": [-9.6, 0.0, 8.99], "volume_change_per_unit_strain": 0.79, "lowest_form": {"direction": ["[1 1 0]", null, "[1 -1 0]"], "mean_distance_from_V_to_its_4_nearest_B_Å": [1.891, 1.895, 1.908]}, "saddle": {"direction": ["[0 1 1]", null, "[0 1 -1]"], "mean_distance_from_V_to_its_3_nearest_N_Å": [1.811, 1.81, 1.82]}, "barrier_eV": [2.158, 2.169, 2.268]}}, "run_times": ["r²SCAN relaxation and search for lower states of the perfect supercell, in the DFT code (256 atoms): 100 s on 8 vCPUs (AMD EPYC).", "r²SCAN relaxation and search for lower states, in the DFT code (257 atoms): 310 s on 8 vCPUs (AMD EPYC 9755).", "r²SCAN relaxations and searches for lower states under strain of the perfect supercell, in the DFT code, 7 runs (256 atoms): 153 to 431 s each on 8 vCPUs (AMD EPYC).", "r²SCAN relaxations and searches for lower states under strain, in the DFT code (257 atoms): 1,866 s on 8 vCPUs (AMD EPYC 9755).", "r²SCAN saddle search and search for lower states, in the DFT code (257 atoms): 2,056 s on 8 vCPUs (AMD EPYC 9755).", "r²SCAN saddle searches and searches for lower states under strain, in the DFT code (257 atoms): 9,268 s on 8 vCPUs (AMD EPYC 9755).", "HSE06 relaxation and search for lower states of the perfect supercell, in the DFT code (256 atoms): 29 s on one H200.", "HSE06 relaxation and search for lower states, in the DFT code (257 atoms): 41 s on one H100.", "HSE06 saddle search and search for lower states, in the DFT code (257 atoms): 171 s on one H100.", "PBEsol relaxation and search for lower states of the perfect supercell, in the DFT code (256 atoms): 63 s on 8 vCPUs (AMD EPYC).", "PBEsol relaxation and search for lower states, in the DFT code (257 atoms): 191 s on 8 vCPUs (AMD EPYC 9755).", "PBEsol saddle search and search for lower states, in the DFT code (257 atoms): 1,316 s on 8 vCPUs (AMD EPYC 9755)."]}